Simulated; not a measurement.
{"formula": "Hf2(CN2)N2", "space_group": "P-3m1", "property": "relaxed structure and formation energy", "method": {"name": "r²SCAN", "program": "dft", "known_error": "On compounds other than oxides and halides in our tests, it missed measured formation enthalpies by 0.06 eV per atom and volumes by 1.6% on average. Its competing phases and elements may have used any of our builds. Put on one zero, their energies agreed within 0.13 meV per atom in nine of ten, but about one magnetic run in fifty ended in another state."}, "notes": ["A learned potential took the relaxation's first steps, and DFT finished it. No distortion of lower symmetry was looked for, except any that an order of spins or orbitals brings, so the crystal may be unstable against one.", "The values with spin–orbit coupling rest on a further run, with no atom moved. All the others leave it out.", "The hull is built from a list of measured and predicted phases of these elements, in the same method. Most of those were relaxed by a learned potential and then loosely by DFT, which in a few left the potential's cell as it was.", "In our tests the cohesive energies of 22 transition metals missed by 0.4 eV per atom on average, and a compound carries its elements' errors in proportion.", "A label such as N1 counts that element's sites, in the structure's order.", "The formation energy is relative to hcp Hf, graphite and N₂ molecules.", "Our list of phases has no other structure of this formula, so none was compared.", "The gap in r²SCAN is typically 20 to 30% too narrow, by our tests."], "structure": {"cell": {"a": 3.515, "c": 8.04}, "sites": [["Hf", "2d", "1/3", "2/3", 0.3358], ["C", "1a", 0, 0, 0], ["N", "2c", 0, 0, 0.1524], ["N", "2d", "1/3", "2/3", 0.6057]], "relaxed_in": "r²SCAN", "before_relaxation": {"source": "a calculated one, made by putting other elements into a structure from the Materials Project or the Crystallography Open Database and relaxing it with the learned potential PET-OMat", "space_group": "P-3m1", "cell": {"a": 3.53, "c": 8.043}, "sites": [["Hf", "2d", "1/3", "2/3", 0.3372], ["C", "1a", 0, 0, 0], ["N", "2c", 0, 0, 0.1535], ["N", "2d", "1/3", "2/3", 0.6056]]}}, "values": {"formation_energy_eV_per_atom": -1.293, "energy_above_hull_meV_per_atom": 0, "cohesive_energy_eV_per_atom": 6.94, "band_gap_eV": 2.8, "gap_is_direct": false, "least_direct_gap_eV": 3.08, "density_g_per_cm3": 8.21, "volume_Å3_per_atom": 12.29, "magnetic_order": "none", "formation_energy_with_spin_orbit_eV_per_atom": -1.289, "band_gap_with_spin_orbit_eV": 2.79, "least_direct_gap_with_spin_orbit_eV": 3.05, "dimensions_of_bonding": 3, "is_polar": false, "nearest_neighbours_Å": {"C–N": 1.23, "Hf–N": 2.08}, "neighbours": {"Hf": "7 N (3 at 2.08, 1 at 2.17 and 3 at 2.51 Å) and 9 Hf (3 at 3.33 and 6 at 3.51 Å)", "C": "2 N at 1.23 Å (180° apart)", "N1": "1 C at 1.23 Å and 3 Hf at 2.51 Å", "N2": "4 Hf (3 at 2.08 and 1 at 2.17 Å)"}, "lowest_mixture_of_other_formulas": [{"formula": "Hf3N4", "space_group": "Pnma", "share_of_atoms": 0.667, "formation_energy_eV_per_atom": -1.873, "structure_is_from": "the Materials Project"}, {"formula": "N2", "space_group": "Pa-3", "share_of_atoms": 0.191, "formation_energy_eV_per_atom": -0.016, "structure_is_from": "the Materials Project"}, {"formula": "C", "share_of_atoms": 0.143}], "energy_above_that_mixture_meV_per_atom": -41}, "notes_on_the_results": {"notes": ["Through its 7 N, Hf shares edges with 9 Hf. That count leaves out C.", "The relaxed crystal is itself among the listed phases, one from our own calculations.", "No moments survive from a start with parallel spins.", "The band gap is indirect, from a point near k = (0.01, 0.09, 0.02) to K. The least direct gap lies at K. Here k is in the reciprocal axes of the conventional cell."]}, "run_times": {"relaxation_and_ground_state": ["r²SCAN single point, 3 runs (7 atoms): from 4 s (72 k-points) to 7 s (144 k-points, spin-polarised) on 4 vCPUs, summing to 17 s.", "r²SCAN relaxation (7 atoms, 144 k-points, 6 steps): 8 s on 4 vCPUs (Intel Xeon).", "r²SCAN single point with band energies, 4 runs (7 atoms, 144 k-points): from 4 s (bands at 15 k-points) to 13 s (bands at 71 k-points) on 4 vCPUs, summing to 27 s.", "r²SCAN+SOC single point with band energies (7 atoms, 72 k-points, bands at 11 k-points): 8 s on 4 vCPUs (AMD EPYC).", "Together these used 4.0 vCPU-minutes."]}}